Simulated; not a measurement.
{"series": "Ions by the loss of Me from AlMeₙ(OH2), in the gas", "what_changes": "the number of Me ligands, n", "about": "These values are gathered from the members' own records, and the series may have further members that aren't given here. A pair of members is compared in the methods that have both. The methods disagree on it if two put it in opposite orders, each by more than any stated margin, and it's otherwise too close to tell if one is within that margin. Signs are counted likewise. A percentage is null where the mean size is within the margin. Agreement between methods doesn't show that they're right.", "quantities": [{"quantity": "the threshold at 0 K of dissociative attachment, with the electron on what is lost, in eV"}, {"quantity": "the threshold at 0 K of dissociative ionisation, in eV", "methods_and_checks": ["A threshold is the least energy that an electron has to bring for the parts at rest, with no barrier or resonance calculated, and a negative one means that the step gives out energy. Single points in PySCF, in a triple-zeta basis with diffuse functions (quadruple zeta for CCSD(T)), on ωB97X-D3(BJ) structures, with a shared spin–orbit shift and, unless the value is vertical, zero-point energy. A member may never have been made. Each ion has the lowest form that any start reached. Other isomers weren't searched for, and may lie lower. The check that follows covers only the members that are marked as within it. On 16 measured thresholds of dissociative ionisation (of halomethanes, three hydrides and three carbonyls), ωB97M-V is off by a mean of 0.25 eV (2.1%), which passes the limit of 3% that was set beforehand, as do its trends."], "members": [{"member": "e⁻ + AlMe(OH2) → Al(OH2)⁺ + CH3 + 2 e⁻", "ωB97M-V": 7.91, "PBE0-D3(BJ)": 8.07, "r²SCAN-D4": 8.03, "B2GP-PLYP-D3(BJ)": 7.93, "CCSD(T)": 8.09}, {"member": "e⁻ + AlMe2(OH2) → AlMe(OH2)⁺ + CH3 + 2 e⁻", "ωB97M-V": 8.57, "PBE0-D3(BJ)": 8.6, "r²SCAN-D4": 8.52, "B2GP-PLYP-D3(BJ)": 8.51, "CCSD(T)": 8.67}, {"member": "e⁻ + AlMe3(OH2) → AlMe2(OH2)⁺ + CH3 + 2 e⁻", "ωB97M-V": 8.59, "PBE0-D3(BJ)": 8.53, "r²SCAN-D4": 8.45, "B2GP-PLYP-D3(BJ)": 8.49, "CCSD(T)": 8.64}], "agreement": {"margin": 0.05, "all methods": {"on_each_member's_sign": {"agree": 3, "disagree": 0}, "on_each_pair's_order": {"agree": 2, "disagree": 0, "too_close_to_tell": 1}}, "PBE0-D3(BJ) against ωB97M-V": {"on_each_member's_sign": {"agree": 3, "disagree": 0}, "on_each_pair's_order": {"agree": 2, "disagree": 0, "too_close_to_tell": 1}, "mean_difference": 0.0433, "mean_absolute_difference_as_percent_of_the_mean_size": 1.0, "mean_absolute_difference_in_changes_between_members_as_percent_of_their_mean_size": 32.4}, "r²SCAN-D4 against ωB97M-V": {"on_each_member's_sign": {"agree": 3, "disagree": 0}, "on_each_pair's_order": {"agree": 2, "disagree": 0, "too_close_to_tell": 1}, "mean_difference": -0.0233, "mean_absolute_difference_as_percent_of_the_mean_size": 1.2, "mean_absolute_difference_in_changes_between_members_as_percent_of_their_mean_size": 38.2}, "B2GP-PLYP-D3(BJ) against ωB97M-V": {"on_each_member's_sign": {"agree": 3, "disagree": 0}, "on_each_pair's_order": {"agree": 2, "disagree": 0, "too_close_to_tell": 1}, "mean_difference": -0.0467, "mean_absolute_difference_as_percent_of_the_mean_size": 0.7, "mean_absolute_difference_in_changes_between_members_as_percent_of_their_mean_size": 17.6}, "CCSD(T) against ωB97M-V": {"on_each_member's_sign": {"agree": 3, "disagree": 0}, "on_each_pair's_order": {"agree": 2, "disagree": 0, "too_close_to_tell": 1}, "mean_difference": 0.11, "mean_absolute_difference_as_percent_of_the_mean_size": 1.3, "mean_absolute_difference_in_changes_between_members_as_percent_of_their_mean_size": 19.1}}}, {"quantity": "the threshold at 0 K of dissociative attachment, with the electron on what remains, in eV"}]}